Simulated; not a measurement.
{"formula": "ZnInGaSeS3", "space_group": "P1", "property": "spin–orbit splittings at the band edges", "method": {"name": "r²SCAN with spin–orbit coupling", "program": "dft", "known_error": "In our tests on 11 semiconductors with no atom heavier than tellurium, r²SCAN's split-off energies were typically 5% under the measured ones (in Carrier and Wei, arXiv:cond-mat/0403409), while its gaps are usually too narrow, and its spin splittings have had only one test against measurement (Sakano et al., arXiv:1205.3005)."}, "notes": ["The bands, and so the gap, were made self-consistent with spin–orbit coupling, with no atom moved.", "The remaining notes are on the crystal's structure and ground state.", "The gap in r²SCAN is typically 20 to 30% too narrow, by our tests."], "values": {"r²SCAN_gap_without_the_coupling_eV": 2.21, "r²SCAN_gap_with_the_coupling_eV": 2.17, "valence_top_at": "Γ", "conduction_bottom_at": "Γ", "valence_split_off_energy_eV": 0.16, "valence_spin_splitting_meV": 4, "valence_spin_splitting_coefficient_α_eV_Å": 0.14, "conduction_spin_splitting_meV": 0, "conduction_spin_splitting_coefficient_α_eV_Å": 0.11}, "structure": {"cell": {"a": 5.581, "b": 5.582, "c": 6.551, "alpha": 114.32, "beta": 114.32, "gamma": 90.82}, "sites": [["Zn", "1a", 0, 0, 0], ["In", "1a", 0.4949, 0.5093, 0.0043], ["Ga", "1a", 0.2546, 0.7648, 0.5099], ["Se", "1a", 0.8902, 0.3761, 0.2872], ["S", "1a", 0.1104, 0.1101, 0.7368], ["S", "1a", 0.367, 0.8976, 0.2684], ["S", "1a", 0.6203, 0.6408, 0.7368]], "relaxed_in": "r²SCAN", "starting_structure": "a calculated one from the Open Quantum Materials Database"}, "ground_state": {"method": "r²SCAN", "program": "dft", "energy_above_hull_meV_per_atom": 12, "magnetic_order": "none"}, "notes_on_the_results": {"notes": ["Without the coupling, the valence edge at Γ has three levels within 132 meV. With it, the second pair of levels there lies 87 meV lower than the first, and the third 225 meV lower. That fits one threefold level which the crystal field has split, with a split-off energy of 156 meV, though the levels' orbitals weren't examined.", "Without the coupling, the conduction edge isn't a threefold level that lies clear of the other bands, so it gets no split-off energy.", "Spins at the valence edge: the band's two branches lie 3.6 meV apart. The edge lies 0.013 Å⁻¹ from Γ, where time reversal makes them meet, and under 1 meV higher than the band there. Near Γ they part by 2αk, with a linear coefficient α of 0.14 eV Å roughly along [0 2 1], 0.09 roughly along [3 1 0], and next to nothing at right angles to both. The spins mix Rashba's pattern with Dresselhaus's. Their component along any one axis makes up at most 79% of their squared length, with each direction of k weighted by its splitting squared. But the spin–orbit field that splits the branches keeps less to one axis than the spins do, since they follow it more fully along some axes than along others. The field's share, which is the largest α² over the sum of α² along α's three principal axes, is 69%, and counts as the overall share. Rashba's pattern makes up 80% of the spins' squared length, with the same weights.", "Spins at the conduction edge: the band's two branches lie within 1 meV of each other. Near Γ they part by 2αk, with a linear coefficient α of 0.11 eV Å roughly along [3 −3 −2], 0.09 roughly along [3 2 2], and next to nothing at right angles to both. The spins circle round the point at right angles to k, in Rashba's pattern. Their component along any one axis makes up at most 60% of their squared length, with each direction of k weighted by its splitting squared. Rashba's pattern makes up 99% of the spins' squared length, with the same weights."]}, "run_times": {"this_property": ["r²SCAN+SOC single point with band energies (7 atoms, 4×4×4 k-mesh, with a search for the band edges over many further k-points): 28 s on 16 vCPUs (AMD EPYC)."]}}